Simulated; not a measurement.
{"material": "ErAu on AlN(000-1)", "family": "contacts to nitride semiconductors", "design": {"semiconductor": "AlN", "face": "(000-1)", "contact": "ErAu"}, "name": "ErAu on AlN(000-1)", "semiconductor": "AlN", "semiconductor_face": "(000-1)", "contact": "ErAu", "contact_structure": "relaxed from COD 1510124", "contact_space_group": "Pm-3m", "spin": "none, so any magnetic order is left out", "terminating_element": null, "segregated_element": null, "method": "Periodic cells of alternating semiconductor and contact, each with two interfaces and its own orientation of the contact, which takes the strain. The learned potential PET-MAD chose each cell's endings and arrangement. Our DFT code then relaxed all but the semiconductor's middle in r²SCAN (PAW, 480 eV). A barrier joins r²SCAN's Fermi level to the bulk's HSE06 band edges through the electrostatic potential in that middle, with spin–orbit coupling in the valence edge. It is the named face's, and the interface energy is the mean of that face's and the opposite one's. The interface energy is against the bulk semiconductor and the strained contact, whose strain energy is the learned potential's, at the chemical potentials given, which are in the middle of any range that is left free, and against the pure element for any added atoms. That with no reservoir has each cell at the potentials that favour it least, of those that the two crystals allow. A relaxation has settled once its forces are under 0.12 eV/Å and the next step promises under 0.03 eV, or once they are under 0.35 eV/Å and two steps have gained under 0.03 eV.", "check_against_measurements": {"summary": "This method failed its comparison with measurements on such contacts. Against published electron barriers of 13 contacts on GaN and AlN, it was 1.16 eV off (root mean square), though studies of n-type and p-type layers differ by more than that among themselves. Within one study, the difference between two contacts was 1.00 eV off, which is worse than the 0.42 eV of predicting none. AlGaN₂, BN, most compounds and interface energies are unchecked. That comparison came before the search was made to favour stoichiometric faces, and a rerun of most of its cases was still worse than predicting none. The calculated gaps of GaN and AlN are 3.15 and 5.61 eV, against a measured 3.43 (Liu et al., MRS Proceedings) and 6.02 (Physical Review B 82, 075208, 2010). So these values are this method's, and aren't known to be a real contact's.", "properties": {}}, "known_limit": "Where our DFT code holds a lanthanide's 4f shell in the core, it uses pslibrary's PAW files with an added f projector. That projector was set by agreement with VASP, so a repeat in VASP isn't wholly independent.", "notes": ["on this polar face the barrier is rough, as the potential's slope in the semiconductor's middle is followed in a straight line to the face", "the 4f electrons of Er are held in the core, as for a trivalent atom", "every interface is clean and at 0 K; the search lets the outer 3 to 4 Å of each crystal mix, which for a reactive metal can take up most or all of the contact, as that may be only 11 Å thick", "the search is short and can miss the lowest arrangement, and the barriers have no image lowering or band bending", "the k-mesh is shifted to leave out the zone's centre, so states at a band's very edge aren't sampled; a negative barrier means that the Fermi level lies in the band, and its size is rough", "VASP supplied the band edges' small steps from the k-mesh to the true extrema, and the spin–orbit shift", "the learned potential was given Y in place of Er", "in choosing the cells, any more or less N than a stoichiometric face has was priced at whichever end of the semiconductor's range of chemical potentials favours it least", "the search could add or remove outer atoms, so the element that meets the contact needn't be the one that usually ends this face"], "caution": "Some of these results are doubtful; see the notes after them.", "electron_barrier_eV": 2.3, "hole_barrier_eV": 3.31, "hse06_band_gap_eV": 5.61, "interface_energy_J_per_m2": 0.92, "interface_energy_with_no_reservoir_J_per_m2": 1.09, "values_are": "means over the cells", "cells_without_a_result": 0, "barrier_standard_error_eV": 0.4, "barrier_standard_error_is": "from these cells' scatter", "chemical_potentials_against_the_elements_eV": {"Al": -1.63, "N": -1.63, "Er": -0.97, "Au": -0.97}, "cells": [{"contact_face": "(111)", "contact_strains_percent": [-5.1, -5.1], "area_angstrom2": 58.5, "formula": "Al63Au17Er18N63", "electron_barrier_eV": 1.89, "hole_barrier_eV": 3.72, "interface_energy_J_per_m2": 0.93, "rough_electron_barrier_at_the_opposite_face_eV": 2.98, "k_mesh": [4, 4, 1], "largest_force_eV_per_angstrom": 0.076, "relaxation_settled": true, "thickest_mixed_layer_angstrom": 2.3, "contact_atoms": 35, "contact_atoms_over_3.6_angstrom_from_the_semiconductors": 21, "structure_from_the_learned_potential": {"lattice_angstrom": [[6.212, 5.38, 0.0], [-7.765, 2.69, 0.0], [-3.772, -1.863, 36.961]], "species": ["Er", "Er", "Er", "Al", "Al", "Au", "Au", "Au", "Er", "Er", "Al", "Al", "Al", "Al", "Al", "N", "N", "N", "N", "N", "N", "N", "Al", "Al", "Al", "Al", "Al", "Al", "Al", "N", "N", "N", "N", "N", "N", "N", "Al", "Al", "Al", "Al", "Al", "Al", "Al", "N", "N", "N", "N", "N", "N", "N", "Al", "Al", "Al", "Al", "Al", "Al", "Al", "N", "N", "N", "N", "N", "N", "N", "Al", "Al", "Al", "Al", "Al", "Al", "Al", "N", "N", "N", "N", "N", "N", "N", "Al", "Al", "Al", "Al", "Al", "Al", "Al", "N", "N", "N", "N", "N", "N", "N", "Al", "Al", "Al", "Al", "Al", "Al", "Al", "N", "N", "N", "N", "N", "N", "N", "Al", "Al", "Al", "Al", "Al", "Al", "Al", "N", "N", "N", "N", "N", "N", "N", "Al", "Al", "Al", "Al", "Al", "Al", "Al", "N", "N", "N", "N", "N", "N", "N", "Er", "Er", "Er", "Er", "Au", "Au", "Au", "Au", "Au", "Er", "Er", "Er", "Au", "Au", "Au", "Er", "Er", "Er", "Au", "Au", "Au", "Er", "Er", "Er", "Au", "Au", "Au"], "cartesian_positions_angstrom": [[-5.121, 3.008, -14.242], [-0.175, 3.546, -14.127], [3.901, 4.107, -13.743], [-2.454, 1.74, -12.988], [-0.903, 6.283, -12.868], [-0.01, 0.716, -12.839], [-2.842, 4.365, -12.684], [1.605, 5.503, -12.627], [1.536, 2.761, -10.903], [-4.666, 2.624, -10.732], [-1.585, 2.706, -10.229], [3.1, 5.372, -10.214], [-3.019, 5.356, -10.233], [-0.055, 0.028, -10.233], [0.007, 5.38, -10.181], [3.244, 3.608, -9.724], [-0.091, 3.622, -9.697], [-1.525, 6.313, -9.69], [-6.318, 3.597, -9.688], [-1.594, 0.915, -9.678], [-3.044, 3.625, -9.605], [1.563, 6.142, -9.567], [-6.211, 3.6, -7.808], [3.111, 3.582, -7.789], [0.002, 3.576, -7.777], [-1.551, 6.284, -7.73], [-3.109, 3.584, -7.725], [-1.56, 0.898, -7.725], [1.553, 6.274, -7.696], [1.56, 2.697, -7.202], [0.001, 0.006, -7.185], [-3.105, 5.386, -7.176], [-0.012, 5.368, -7.171], [-4.67, 2.697, -7.172], [-1.547, 2.684, -7.17], [3.114, 5.367, -7.165], [-4.664, 2.696, -5.267], [-3.108, 5.383, -5.266], [-1.55, 2.688, -5.262], [-0.004, 5.373, -5.262], [0.005, 0.004, -5.269], [1.556, 2.691, -5.284], [3.11, 5.373, -5.26], [-6.213, 3.591, -4.685], [3.104, 3.583, -4.683], [-3.106, 3.586, -4.688], [-1.554, 6.278, -4.688], [-1.551, 0.894, -4.686], [0.003, 3.582, -4.686], [1.552, 6.276, -4.692], [-6.212, 3.586, -2.781], [3.106, 3.586, -2.781], [-3.106, 3.586, -2.781], [-1.553, 6.276, -2.781], [-1.553, 0.897, -2.781], [0.0, 3.586, -2.781], [1.553, 6.276, -2.781], [-4.659, 2.69, -2.193], [-3.106, 5.38, -2.193], [-1.553, 2.69, -2.193], [0.0, 5.38, -2.193], [0.0, 0.0, -2.193], [1.553, 2.69, -2.193], [3.106, 5.38, -2.193], [-4.659, 2.69, -0.294], [-3.106, 5.38, -0.294], [-1.553, 2.69, -0.294], [0.0, 5.38, -0.294], [0.0, 0.0, -0.294], [1.553, 2.69, -0.294], [3.106, 5.38, -0.294], [-6.212, 3.586, 0.294], [3.106, 3.586, 0.294], [-3.106, 3.586, 0.294], [-1.553, 6.276, 0.294], [-1.553, 0.897, 0.294], [0.0, 3.586, 0.294], [1.553, 6.276, 0.294], [-6.212, 3.586, 2.193], [3.106, 3.586, 2.193], [-3.106, 3.586, 2.193], [-1.553, 6.276, 2.193], [-1.553, 0.897, 2.193], [0.0, 3.586, 2.193], [1.553, 6.276, 2.193], [-4.659, 2.69, 2.781], [-3.106, 5.38, 2.781], [-1.553, 2.69, 2.781], [0.0, 5.38, 2.781], [0.0, 0.0, 2.781], [1.553, 2.69, 2.781], [3.106, 5.38, 2.781], [-4.662, 2.691, 4.672], [-3.104, 5.376, 4.672], [-1.553, 2.688, 4.666], [0.001, 5.38, 4.664], [-0.001, 0.002, 4.666], [1.556, 2.692, 4.672], [3.11, 5.38, 4.666], [-6.22, 3.588, 5.286], [3.112, 3.592, 5.286], [-3.104, 3.578, 5.287], [-1.55, 6.278, 5.276], [-1.553, 0.897, 5.293], [-0.003, 3.586, 5.277], [1.555, 6.272, 5.276], [-1.559, 6.275, 7.15], [0.004, 3.583, 7.15], [1.554, 6.282, 7.15], [-3.104, 3.566, 7.17], [-6.231, 3.596, 7.169], [3.124, 3.6, 7.169], [-1.554, 0.896, 7.175], [0.0, 5.38, 7.769], [-3.09, 5.36, 7.764], [1.564, 2.714, 7.761], [-4.684, 2.687, 7.762], [-1.53, 2.681, 7.811], [6.193, 5.363, 7.812], [3.101, 5.404, 7.814], [0.002, 5.377, 9.621], [-3.08, 5.279, 9.632], [1.631, 2.763, 9.628], [-4.759, 2.72, 9.628], [-1.512, 2.706, 9.693], [-1.56, 8.026, 9.695], [3.074, 5.408, 9.698], [3.201, 3.606, 10.264], [-6.277, 3.659, 10.256], [-3.137, 3.495, 10.258], [0.054, 3.605, 10.397], [1.506, 6.315, 10.402], [-1.561, 6.219, 10.404], [-1.552, 0.899, 10.518], [0.427, 1.807, 12.091], [-3.332, 2.158, 12.099], [4.458, 4.104, 12.11], [-0.006, 5.408, 12.417], [-1.849, 3.816, 14.035], [-6.729, 2.392, 14.058], [2.316, 4.682, 14.057], [-4.686, 4.521, 13.872], [-1.555, 0.943, 14.282], [-4.171, 1.926, 15.491], [-2.677, 6.262, 15.509], [0.575, 2.726, 15.474], [2.447, 4.427, 17.024], [-1.939, 3.603, 16.99], [-6.782, 2.856, 16.989], [-4.433, 4.427, 18.144], [-1.778, 0.792, 18.051], [-0.046, 5.661, 18.085], [-4.127, 1.79, 19.711], [-2.634, 6.334, 19.635], [0.483, 2.719, 18.49], [2.223, 4.207, 20.428], [-1.731, 3.578, 20.357], [-6.746, 3.066, 20.281], [-4.395, 4.38, 21.453], [-1.711, 0.802, 21.12], [-0.066, 5.746, 21.387]]}, "structure_relaxed_in_r2scan": {"lattice_angstrom": [[6.212, 5.38, 0.0], [-7.765, 2.69, 0.0], [-3.783, -1.95, 36.47]], "species": ["Er", "Er", "Er", "Al", "Al", "Au", "Au", "Au", "Er", "Er", "Al", "Al", "Al", "Al", "Al", "N", "N", "N", "N", "N", "N", "N", "Al", "Al", "Al", "Al", "Al", "Al", "Al", "N", "N", "N", "N", "N", "N", "N", "Al", "Al", "Al", "Al", "Al", "Al", "Al", "N", "N", "N", "N", "N", "N", "N", "Al", "Al", "Al", "Al", "Al", "Al", "Al", "N", "N", "N", "N", "N", "N", "N", "Al", "Al", "Al", "Al", "Al", "Al", "Al", "N", "N", "N", "N", "N", "N", "N", "Al", "Al", "Al", "Al", "Al", "Al", "Al", "N", "N", "N", "N", "N", "N", "N", "Al", "Al", "Al", "Al", "Al", "Al", "Al", "N", "N", "N", "N", "N", "N", "N", "Al", "Al", "Al", "Al", "Al", "Al", "Al", "N", "N", "N", "N", "N", "N", "N", "Al", "Al", "Al", "Al", "Al", "Al", "Al", "N", "N", "N", "N", "N", "N", "N", "Er", "Er", "Er", "Er", "Au", "Au", "Au", "Au", "Au", "Er", "Er", "Er", "Au", "Au", "Au", "Er", "Er", "Er", "Au", "Au", "Au", "Er", "Er", "Er", "Au", "Au", "Au"], "cartesian_positions_angstrom": [[-5.103, 3.052, -14.114], [-0.143, 3.588, -13.997], [3.854, 4.046, -13.59], [-2.451, 1.704, -12.986], [-0.91, 6.305, -12.778], [-0.013, 0.743, -12.838], [-2.766, 4.332, -12.667], [1.607, 5.535, -12.618], [1.532, 2.758, -10.832], [-4.649, 2.627, -10.676], [-1.589, 2.71, -10.207], [3.089, 5.363, -10.233], [-3.027, 5.349, -10.266], [-0.049, 0.019, -10.273], [0.007, 5.386, -10.223], [3.237, 3.604, -9.707], [-0.092, 3.629, -9.686], [-1.535, 6.308, -9.683], [-6.308, 3.581, -9.68], [-1.596, 0.912, -9.682], [-3.051, 3.624, -9.58], [1.56, 6.142, -9.558], [-6.214, 3.595, -7.811], [3.117, 3.582, -7.797], [0.001, 3.584, -7.782], [-1.551, 6.282, -7.755], [-3.11, 3.588, -7.723], [-1.559, 0.893, -7.746], [1.552, 6.271, -7.708], [1.56, 2.699, -7.195], [-0.0, 0.005, -7.178], [-3.104, 5.388, -7.162], [-0.013, 5.372, -7.16], [-4.671, 2.695, -7.159], [-1.545, 2.681, -7.165], [3.114, 5.368, -7.157], [-4.666, 2.694, -5.267], [-3.107, 5.385, -5.268], [-1.548, 2.687, -5.268], [-0.006, 5.375, -5.266], [0.003, 0.003, -5.276], [1.556, 2.691, -5.288], [3.11, 5.373, -5.264], [-6.215, 3.592, -4.678], [3.104, 3.583, -4.674], [-3.104, 3.587, -4.68], [-1.553, 6.28, -4.676], [-1.551, 0.895, -4.676], [0.003, 3.583, -4.678], [1.552, 6.275, -4.681], [-6.212, 3.586, -2.781], [3.106, 3.586, -2.781], [-3.106, 3.586, -2.781], [-1.553, 6.276, -2.781], [-1.553, 0.897, -2.781], [0.0, 3.586, -2.781], [1.553, 6.276, -2.781], [-4.659, 2.69, -2.193], [-3.106, 5.38, -2.193], [-1.553, 2.69, -2.193], [0.0, 5.38, -2.193], [0.0, 0.0, -2.193], [1.553, 2.69, -2.193], [3.106, 5.38, -2.193], [-4.659, 2.69, -0.294], [-3.106, 5.38, -0.294], [-1.553, 2.69, -0.294], [0.0, 5.38, -0.294], [0.0, 0.0, -0.294], [1.553, 2.69, -0.294], [3.106, 5.38, -0.294], [-6.212, 3.586, 0.294], [3.106, 3.586, 0.294], [-3.106, 3.586, 0.294], [-1.553, 6.276, 0.294], [-1.553, 0.897, 0.294], [0.0, 3.586, 0.294], [1.553, 6.276, 0.294], [-6.212, 3.586, 2.193], [3.106, 3.586, 2.193], [-3.106, 3.586, 2.193], [-1.553, 6.276, 2.193], [-1.553, 0.897, 2.193], [0.0, 3.586, 2.193], [1.553, 6.276, 2.193], [-4.659, 2.69, 2.781], [-3.106, 5.38, 2.781], [-1.553, 2.69, 2.781], [0.0, 5.38, 2.781], [0.0, 0.0, 2.781], [1.553, 2.69, 2.781], [3.106, 5.38, 2.781], [-4.663, 2.691, 4.681], [-3.105, 5.375, 4.681], [-1.554, 2.687, 4.675], [-0.0, 5.379, 4.672], [-0.002, 0.002, 4.675], [1.556, 2.692, 4.681], [3.109, 5.379, 4.675], [-6.22, 3.589, 5.276], [3.112, 3.592, 5.277], [-3.104, 3.578, 5.277], [-1.551, 6.278, 5.265], [-1.553, 0.896, 5.281], [-0.003, 3.587, 5.266], [1.554, 6.273, 5.265], [-1.559, 6.274, 7.154], [0.004, 3.581, 7.155], [1.554, 6.281, 7.154], [-3.103, 3.562, 7.179], [-6.234, 3.596, 7.178], [3.124, 3.6, 7.179], [-1.553, 0.896, 7.18], [-0.001, 5.378, 7.74], [-3.091, 5.357, 7.739], [1.564, 2.714, 7.74], [-4.686, 2.687, 7.736], [-1.529, 2.68, 7.79], [6.192, 5.362, 7.786], [3.1, 5.405, 7.787], [-0.001, 5.376, 9.601], [-3.078, 5.275, 9.626], [1.627, 2.766, 9.629], [-4.765, 2.716, 9.622], [-1.51, 2.695, 9.703], [-1.568, 8.028, 9.697], [3.078, 5.413, 9.698], [3.206, 3.606, 10.219], [-6.279, 3.662, 10.215], [-3.141, 3.489, 10.216], [0.058, 3.611, 10.358], [1.501, 6.314, 10.352], [-1.561, 6.214, 10.353], [-1.553, 0.892, 10.454], [0.478, 1.803, 12.099], [-3.378, 2.209, 12.093], [4.44, 4.067, 12.089], [0.002, 5.406, 12.354], [-1.816, 3.827, 13.885], [-6.738, 2.337, 13.925], [2.304, 4.704, 13.936], [-4.681, 4.512, 13.798], [-1.548, 0.951, 14.215], [-4.176, 1.956, 15.378], [-2.691, 6.284, 15.385], [0.578, 2.738, 15.363], [2.502, 4.435, 16.901], [-1.965, 3.653, 16.81], [-6.765, 2.84, 16.853], [-4.45, 4.446, 17.95], [-1.749, 0.851, 17.849], [-0.043, 5.619, 17.852], [-4.097, 1.782, 19.41], [-2.67, 6.353, 19.325], [0.488, 2.74, 18.331], [2.253, 4.238, 20.207], [-1.764, 3.598, 20.134], [-6.744, 3.032, 19.98], [-4.397, 4.355, 21.091], [-1.664, 0.812, 20.85], [-0.075, 5.809, 20.98]]}}, {"contact_face": "(111)", "contact_strains_percent": [-6.8, -6.8], "area_angstrom2": 75.2, "formula": "Al81Au26Er24N81", "electron_barrier_eV": 2.7, "hole_barrier_eV": 2.91, "interface_energy_J_per_m2": 0.9, "rough_electron_barrier_at_the_opposite_face_eV": 2.46, "k_mesh": [4, 4, 1], "largest_force_eV_per_angstrom": 0.088, "relaxation_settled": true, "thickest_mixed_layer_angstrom": 0.0, "contact_atoms": 50, "contact_atoms_over_3.6_angstrom_from_the_semiconductors": 37, "structure_from_the_learned_potential": {"lattice_angstrom": [[9.318, 0.0, 0.0], [4.659, 8.069, 0.0], [-1.002, 0.198, 38.885]], "species": ["Au", "Au", "Au", "Au", "Er", "Er", "Er", "Er", "Au", "Au", "Au", "Au", "Au", "Au", "Al", "Al", "Al", "Al", "Al", "Al", "Al", "Al", "Al", "N", "N", "N", "N", "N", "N", "N", "N", "N", "Al", "Al", "Al", "Al", "Al", "Al", "Al", "Al", "Al", "N", "N", "N", "N", "N", "N", "N", "N", "N", "Al", "Al", "Al", "Al", "Al", "Al", "Al", "Al", "Al", "N", "N", "N", "N", "N", "N", "N", "N", "N", "Al", "Al", "Al", "Al", "Al", "Al", "Al", "Al", "Al", "N", "N", "N", "N", "N", "N", "N", "N", "N", "Al", "Al", "Al", "Al", "Al", "Al", "Al", "Al", "Al", "N", "N", "N", "N", "N", "N", "N", "N", "N", "Al", "Al", "Al", "Al", "Al", "Al", "Al", "Al", "Al", "N", "N", "N", "N", "N", "N", "N", "N", "N", "Al", "Al", "Al", "Al", "Al", "Al", "Al", "Al", "Al", "N", "N", "N", "N", "N", "N", "N", "N", "N", "Al", "Al", "Al", "Al", "Al", "Al", "Al", "Al", "Al", "N", "N", "N", "N", "N", "N", "N", "N", "N", "Al", "Al", "Al", "Al", "Al", "Al", "Al", "Al", "Al", "N", "N", "N", "N", "N", "N", "N", "N", "N", "Er", "Er", "Er", "Er", "Au", "Au", "Au", "Au", "Er", "Er", "Er", "Er", "Au", "Au", "Au", "Au", "Er", "Er", "Er", "Er", "Au", "Au", "Au", "Au", "Er", "Er", "Er", "Er", "Au", "Au", "Au", "Au", "Er", "Er", "Er", "Er"], "cartesian_positions_angstrom": [[8.738, 7.693, -15.785], [13.422, 7.645, -15.706], [11.081, 3.777, -15.38], [6.474, 3.543, -14.394], [6.557, 6.584, -14.015], [3.966, 1.938, -13.839], [8.999, 2.066, -13.8], [10.765, 6.518, -13.846], [13.367, 7.446, -12.705], [11.211, 3.709, -12.582], [8.515, 4.834, -12.738], [6.428, 1.229, -12.548], [4.596, 4.65, -12.517], [1.917, 0.784, -12.316], [3.148, 5.34, -10.346], [6.177, 5.359, -10.309], [4.674, 2.717, -10.3], [9.307, 5.35, -10.338], [6.234, 0.039, -10.28], [7.755, 2.678, -10.181], [10.885, 2.715, -10.211], [13.966, 8.057, -10.218], [3.086, 0.014, -10.197], [10.881, 6.276, -9.79], [7.749, 6.269, -9.726], [4.654, 0.907, -9.694], [3.13, 3.576, -9.622], [4.663, 6.273, -9.644], [6.221, 3.587, -9.666], [9.308, 3.578, -9.654], [7.78, 0.898, -9.624], [1.521, 0.915, -9.605], [10.875, 6.273, -7.801], [7.76, 6.268, -7.766], [4.66, 0.903, -7.747], [3.116, 3.588, -7.72], [4.659, 6.271, -7.729], [6.21, 3.59, -7.729], [9.317, 3.589, -7.726], [7.768, 0.894, -7.706], [1.543, 0.902, -7.693], [9.322, 5.389, -7.207], [10.865, 8.058, -7.2], [12.414, 5.386, -7.185], [7.768, 8.063, -7.195], [6.217, 5.379, -7.178], [4.667, 2.686, -7.168], [1.553, 2.698, -7.163], [13.974, 8.062, -7.157], [7.763, 2.692, -7.173], [-0.001, -0.005, -5.248], [10.872, 2.694, -5.251], [12.419, 5.383, -5.265], [7.769, 8.065, -5.266], [4.662, 2.688, -5.255], [6.215, 5.38, -5.26], [10.868, 8.062, -5.27], [7.764, 2.692, -5.255], [9.321, 5.385, -5.275], [7.76, 0.895, -4.694], [9.317, 3.591, -4.693], [10.869, 6.275, -4.691], [1.556, 0.895, -4.693], [3.108, 3.588, -4.691], [4.658, 6.272, -4.689], [4.66, 0.893, -4.694], [6.212, 3.587, -4.688], [7.767, 6.275, -4.694], [7.765, 0.897, -2.781], [9.318, 3.586, -2.781], [10.871, 6.276, -2.781], [1.553, 0.897, -2.781], [3.106, 3.586, -2.781], [4.659, 6.276, -2.781], [4.659, 0.897, -2.781], [6.212, 3.586, -2.781], [7.765, 6.276, -2.781], [0.0, 0.0, -2.193], [10.871, 2.69, -2.193], [12.424, 5.38, -2.193], [7.765, 8.069, -2.193], [4.659, 2.69, -2.193], [6.212, 5.38, -2.193], [10.871, 8.069, -2.193], [7.765, 2.69, -2.193], [9.318, 5.38, -2.193], [0.0, 0.0, -0.294], [10.871, 2.69, -0.294], [12.424, 5.38, -0.294], [7.765, 8.069, -0.294], [4.659, 2.69, -0.294], [6.212, 5.38, -0.294], [10.871, 8.069, -0.294], [7.765, 2.69, -0.294], [9.318, 5.38, -0.294], [7.765, 0.897, 0.294], [9.318, 3.586, 0.294], [10.871, 6.276, 0.294], [1.553, 0.897, 0.294], [3.106, 3.586, 0.294], [4.659, 6.276, 0.294], [4.659, 0.897, 0.294], [6.212, 3.586, 0.294], [7.765, 6.276, 0.294], [7.765, 0.897, 2.193], [9.318, 3.586, 2.193], [10.871, 6.276, 2.193], [1.553, 0.897, 2.193], [3.106, 3.586, 2.193], [4.659, 6.276, 2.193], [4.659, 0.897, 2.193], [6.212, 3.586, 2.193], [7.765, 6.276, 2.193], [0.0, 0.0, 2.781], [10.871, 2.69, 2.781], [12.424, 5.38, 2.781], [7.765, 8.069, 2.781], [4.659, 2.69, 2.781], [6.212, 5.38, 2.781], [10.871, 8.069, 2.781], [7.765, 2.69, 2.781], [9.318, 5.38, 2.781], [-0.008, 0.002, 4.672], [10.867, 2.696, 4.673], [12.425, 5.379, 4.674], [7.765, 8.071, 4.673], [4.665, 2.696, 4.673], [6.209, 5.371, 4.671], [10.881, 8.072, 4.671], [7.766, 2.689, 4.69], [9.322, 5.37, 4.672], [7.765, 0.898, 5.31], [9.316, 3.584, 5.308], [10.871, 6.277, 5.276], [1.54, 0.903, 5.254], [3.106, 3.586, 5.282], [4.659, 6.277, 5.277], [4.671, 0.903, 5.253], [6.214, 3.584, 5.308], [7.765, 6.263, 5.247], [7.765, 6.255, 7.113], [4.681, 0.909, 7.124], [1.53, 0.91, 7.126], [3.106, 3.582, 7.17], [4.66, 6.282, 7.161], [10.869, 6.282, 7.159], [9.312, 3.578, 7.217], [6.218, 3.578, 7.217], [7.765, 0.902, 7.22], [3.106, -0.0, 7.609], [12.423, 5.384, 7.768], [6.212, 5.395, 7.778], [4.647, 2.68, 7.794], [9.318, 5.395, 7.778], [1.566, 2.681, 7.797], [4.671, 8.062, 7.798], [10.858, 8.062, 7.797], [7.765, 2.686, 7.854], [7.766, 8.078, 9.415], [12.423, 5.393, 9.636], [9.275, 5.44, 9.657], [6.256, 5.438, 9.658], [4.625, 2.624, 9.69], [6.145, 0.001, 9.692], [0.066, 0.0, 9.695], [1.593, 2.626, 9.695], [7.766, 2.685, 9.805], [7.764, 6.378, 10.261], [4.566, 0.836, 10.276], [1.646, 0.835, 10.278], [6.157, 3.625, 10.299], [7.763, 0.826, 10.332], [9.373, 3.626, 10.297], [4.626, 6.251, 10.411], [10.903, 6.252, 10.412], [3.109, 3.649, 10.391], [4.903, 4.418, 12.014], [10.596, 4.424, 12.028], [12.41, 7.513, 12.151], [3.101, -0.09, 12.057], [7.758, 2.846, 12.872], [3.093, 2.6, 13.727], [5.402, 6.746, 14.077], [10.092, 6.756, 14.061], [5.684, 1.714, 14.662], [7.755, 5.019, 14.895], [9.827, 1.713, 14.671], [12.403, 5.12, 15.101], [5.451, 3.986, 16.604], [3.089, 0.068, 15.27], [10.044, 3.982, 16.658], [7.754, -0.041, 15.688], [9.977, 7.098, 17.132], [7.763, 2.235, 17.632], [5.521, 7.097, 17.164], [3.076, 2.216, 17.476], [12.373, 5.362, 18.024], [10.112, 1.217, 19.197], [7.769, 5.301, 18.058], [5.392, 1.238, 19.196], [3.171, -0.544, 20.092], [5.367, 4.322, 19.599], [7.664, -0.545, 20.082], [10.12, 4.326, 19.778], [10.087, 6.501, 21.92], [7.709, 2.566, 20.596], [5.409, 6.589, 21.6], [3.13, 2.55, 20.633], [10.057, 1.451, 22.141], [12.644, 4.84, 22.627], [5.444, 1.539, 22.337], [7.519, 4.816, 22.522]]}, "structure_relaxed_in_r2scan": {"lattice_angstrom": [[9.318, 0.0, 0.0], [4.659, 8.069, 0.0], [-1.035, 0.125, 38.356]], "species": ["Au", "Au", "Au", "Au", "Er", "Er", "Er", "Er", "Au", "Au", "Au", "Au", "Au", "Au", "Al", "Al", "Al", "Al", "Al", "Al", "Al", "Al", "Al", "N", "N", "N", "N", "N", "N", "N", "N", "N", "Al", "Al", "Al", "Al", "Al", "Al", "Al", "Al", "Al", "N", "N", "N", "N", "N", "N", "N", "N", "N", "Al", "Al", "Al", "Al", "Al", "Al", "Al", "Al", "Al", "N", "N", "N", "N", "N", "N", "N", "N", "N", "Al", "Al", "Al", "Al", "Al", "Al", "Al", "Al", "Al", "N", "N", "N", "N", "N", "N", "N", "N", "N", "Al", "Al", "Al", "Al", "Al", "Al", "Al", "Al", "Al", "N", "N", "N", "N", "N", "N", "N", "N", "N", "Al", "Al", "Al", "Al", "Al", "Al", "Al", "Al", "Al", "N", "N", "N", "N", "N", "N", "N", "N", "N", "Al", "Al", "Al", "Al", "Al", "Al", "Al", "Al", "Al", "N", "N", "N", "N", "N", "N", "N", "N", "N", "Al", "Al", "Al", "Al", "Al", "Al", "Al", "Al", "Al", "N", "N", "N", "N", "N", "N", "N", "N", "N", "Al", "Al", "Al", "Al", "Al", "Al", "Al", "Al", "Al", "N", "N", "N", "N", "N", "N", "N", "N", "N", "Er", "Er", "Er", "Er", "Au", "Au", "Au", "Au", "Er", "Er", "Er", "Er", "Au", "Au", "Au", "Au", "Er", "Er", "Er", "Er", "Au", "Au", "Au", "Au", "Er", "Er", "Er", "Er", "Au", "Au", "Au", "Au", "Er", "Er", "Er", "Er"], "cartesian_positions_angstrom": [[8.8, 7.791, -15.603], [13.47, 7.762, -15.578], [11.133, 3.808, -15.372], [6.518, 3.649, -14.346], [6.568, 6.672, -13.915], [4.009, 2.109, -13.75], [9.029, 2.192, -13.73], [10.896, 6.648, -13.793], [13.421, 7.592, -12.679], [11.211, 3.831, -12.546], [8.648, 4.997, -12.881], [6.461, 1.329, -12.535], [4.581, 4.784, -12.523], [1.968, 0.921, -12.322], [3.151, 5.332, -10.327], [6.154, 5.357, -10.281], [4.678, 2.707, -10.357], [9.317, 5.352, -10.389], [6.235, 0.053, -10.297], [7.741, 2.658, -10.224], [10.894, 2.715, -10.221], [13.97, 8.059, -10.211], [3.092, 0.018, -10.236], [10.885, 6.283, -9.783], [7.745, 6.265, -9.742], [4.654, 0.901, -9.678], [3.138, 3.57, -9.614], [4.654, 6.277, -9.617], [6.22, 3.583, -9.663], [9.297, 3.576, -9.68], [7.781, 0.893, -9.601], [1.53, 0.911, -9.596], [10.873, 6.273, -7.824], [7.76, 6.266, -7.8], [4.657, 0.899, -7.769], [3.117, 3.58, -7.737], [4.654, 6.271, -7.73], [6.208, 3.581, -7.752], [9.311, 3.585, -7.766], [7.768, 0.89, -7.716], [1.545, 0.898, -7.711], [9.32, 5.385, -7.208], [10.863, 8.055, -7.186], [12.409, 5.381, -7.174], [7.767, 8.057, -7.183], [6.217, 5.375, -7.174], [4.667, 2.681, -7.156], [1.547, 2.697, -7.16], [13.975, 8.062, -7.139], [7.763, 2.691, -7.163], [-0.002, -0.005, -5.25], [10.868, 2.693, -5.262], [12.415, 5.38, -5.272], [7.768, 8.062, -5.275], [4.661, 2.685, -5.261], [6.215, 5.376, -5.27], [10.865, 8.059, -5.277], [7.764, 2.691, -5.263], [9.319, 5.382, -5.29], [7.759, 0.894, -4.683], [9.316, 3.591, -4.684], [10.866, 6.273, -4.682], [1.556, 0.895, -4.682], [3.106, 3.586, -4.682], [4.658, 6.269, -4.681], [4.658, 0.891, -4.683], [6.212, 3.586, -4.679], [7.767, 6.273, -4.686], [7.765, 0.897, -2.781], [9.318, 3.586, -2.781], [10.871, 6.276, -2.781], [1.553, 0.897, -2.781], [3.106, 3.586, -2.781], [4.659, 6.276, -2.781], [4.659, 0.897, -2.781], [6.212, 3.586, -2.781], [7.765, 6.276, -2.781], [0.0, 0.0, -2.193], [10.871, 2.69, -2.193], [12.424, 5.38, -2.193], [7.765, 8.069, -2.193], [4.659, 2.69, -2.193], [6.212, 5.38, -2.193], [10.871, 8.069, -2.193], [7.765, 2.69, -2.193], [9.318, 5.38, -2.193], [0.0, 0.0, -0.294], [10.871, 2.69, -0.294], [12.424, 5.38, -0.294], [7.765, 8.069, -0.294], [4.659, 2.69, -0.294], [6.212, 5.38, -0.294], [10.871, 8.069, -0.294], [7.765, 2.69, -0.294], [9.318, 5.38, -0.294], [7.765, 0.897, 0.294], [9.318, 3.586, 0.294], [10.871, 6.276, 0.294], [1.553, 0.897, 0.294], [3.106, 3.586, 0.294], [4.659, 6.276, 0.294], [4.659, 0.897, 0.294], [6.212, 3.586, 0.294], [7.765, 6.276, 0.294], [7.765, 0.897, 2.193], [9.318, 3.586, 2.193], [10.871, 6.276, 2.193], [1.553, 0.897, 2.193], [3.106, 3.586, 2.193], [4.659, 6.276, 2.193], [4.659, 0.897, 2.193], [6.212, 3.586, 2.193], [7.765, 6.276, 2.193], [0.0, 0.0, 2.781], [10.871, 2.69, 2.781], [12.424, 5.38, 2.781], [7.765, 8.069, 2.781], [4.659, 2.69, 2.781], [6.212, 5.38, 2.781], [10.871, 8.069, 2.781], [7.765, 2.69, 2.781], [9.318, 5.38, 2.781], [-0.01, 0.003, 4.679], [10.864, 2.697, 4.681], [12.423, 5.379, 4.68], [7.765, 8.071, 4.683], [4.665, 2.696, 4.682], [6.208, 5.37, 4.679], [10.879, 8.073, 4.679], [7.764, 2.689, 4.698], [9.321, 5.37, 4.679], [7.764, 0.898, 5.301], [9.315, 3.584, 5.3], [10.871, 6.278, 5.266], [1.54, 0.903, 5.244], [3.106, 3.587, 5.271], [4.658, 6.277, 5.266], [4.671, 0.903, 5.246], [6.213, 3.585, 5.3], [7.764, 6.264, 5.238], [7.764, 6.256, 7.119], [4.682, 0.909, 7.134], [1.529, 0.908, 7.13], [3.106, 3.582, 7.172], [4.66, 6.282, 7.161], [10.868, 6.282, 7.162], [9.31, 3.578, 7.227], [6.217, 3.577, 7.228], [7.763, 0.903, 7.229], [3.105, 0.0, 7.586], [12.423, 5.385, 7.749], [6.21, 5.395, 7.756], [4.644, 2.682, 7.776], [9.318, 5.395, 7.758], [1.565, 2.681, 7.772], [4.668, 8.06, 7.777], [10.86, 8.06, 7.781], [7.764, 2.687, 7.849], [7.768, 8.08, 9.404], [12.424, 5.39, 9.63], [9.272, 5.441, 9.653], [6.252, 5.438, 9.652], [4.62, 2.625, 9.693], [6.145, -0.0, 9.701], [0.065, -0.0, 9.691], [1.589, 2.621, 9.684], [7.763, 2.688, 9.835], [7.762, 6.38, 10.222], [4.564, 0.835, 10.24], [1.646, 0.834, 10.24], [6.148, 3.63, 10.27], [7.766, 0.82, 10.314], [9.38, 3.628, 10.265], [4.626, 6.252, 10.381], [10.902, 6.248, 10.383], [3.102, 3.645, 10.358], [4.935, 4.426, 11.999], [10.616, 4.414, 11.972], [12.445, 7.514, 12.128], [3.071, -0.114, 12.033], [7.793, 2.852, 13.014], [3.109, 2.637, 13.634], [5.416, 6.744, 13.975], [10.108, 6.772, 13.952], [5.642, 1.704, 14.645], [7.77, 5.082, 14.84], [9.897, 1.698, 14.687], [12.39, 5.146, 15.006], [5.459, 3.994, 16.481], [3.106, 0.078, 15.224], [10.05, 3.965, 16.592], [7.758, -0.011, 15.544], [10.028, 7.071, 17.018], [7.738, 2.252, 17.486], [5.492, 7.072, 17.027], [3.097, 2.247, 17.355], [12.379, 5.334, 17.901], [10.116, 1.216, 18.952], [7.78, 5.325, 17.879], [5.416, 1.192, 19.001], [3.159, -0.51, 19.812], [5.418, 4.273, 19.4], [7.682, -0.518, 19.82], [10.11, 4.265, 19.614], [10.096, 6.533, 21.551], [7.712, 2.576, 20.39], [5.428, 6.573, 21.225], [3.152, 2.583, 20.366], [10.094, 1.379, 21.823], [12.652, 4.914, 22.254], [5.458, 1.531, 22.052], [7.529, 4.901, 22.196]]}}], "notes_on_the_results": {"notes": ["in 1 of its 2 cells the two crystals have mixed, so the interface isn't abrupt: the barrier there is that of the mixed layer found, and not of the contact's own crystal and face, and the interface energy includes the heat of that reaction, as far as this thin cell and short search let it go", "the search could add or remove atoms at the chemical potentials given, as if from a reservoir, and the interface energy includes what that gained; had the two crystals been their only source, with pure elements left over, the same cells would give 1.09 J/m², or less if those elements reacted in turn"]}, "run_times": ["structure search with the learned potential PET-MAD, 2 runs (161 to 212 atoms): 600 to 808 s each on 16 vCPUs (AMD EPYC).", "r²SCAN relaxation in our DFT code, 2 runs (161 to 212 atoms): 133 to 317 s each on 16 vCPUs (Intel Xeon).", "r²SCAN single point in our DFT code (161 atoms): 840 s on 16 vCPUs (Intel Xeon).", "r²SCAN single point in our DFT code (212 atoms): 284 s on 16 vCPUs (Intel Xeon)."]}